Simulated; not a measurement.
{"formula": "Ni3PdN", "space_group": "Pm-3m", "property": "magnetocrystalline anisotropy and orbital moments", "method": {"name": "r²SCAN with spin–orbit coupling, by second variation with a local stand-in for r²SCAN's exchange–correlation kernel in the spins' response", "program": "dft", "known_error": "On 20 ferromagnetic metals in our tests, given their measured structures and orders, it had the measured easy direction for 15 and the anisotropy constant within a factor of two for 10, but another order can reverse its sign."}, "notes": ["The finest k-mesh has 9,261 points, with 69 empty bands and a smearing of 0.1 eV.", "By its cubic symmetry the crystal has no anisotropy of second order.", "The remaining notes are on the crystal's structure and ground state.", "r²SCAN can give a metal moments that are too large, or that the real one lacks, and can choose the wrong order."], "caution": "Some of these results are doubtful; see the notes after them.", "structure": {"cell": {"a": 3.765}, "sites": [["Ni", "3c", 0, 0.5, 0.5], ["Pd", "1a", 0, 0, 0], ["N", "1b", 0.5, 0.5, 0.5]], "relaxed_in": "r²SCAN", "starting_structure": "a calculated one from the Alexandria database"}, "values": {"anisotropy_constant_MJ_per_m3": null}, "ground_state": {"method": "r²SCAN", "program": "dft", "energy_above_hull_meV_per_atom": 0, "magnetic_order": "ferromagnetic"}, "notes_on_the_results": {"notes": ["The cell in which it was calculated lacks the crystal's cubic symmetry, so the constant below is only that cell's error, and isn't given as a value.", "Spin–orbit coupling is added to the collinear state by second variation. In r²SCAN the spin moments within atomic spheres are Ni 0.54, Pd 0.26, N 0.08 μB. The net spin moment gives μ₀M = 0.43 T.", "The easiest direction comes out as [101]. Spins along [1 0 −1] cost 0.0000 meV per magnetic atom more, and along b, the hardest, 0.0034. The barrier between the first two is K = 0.000 MJ/m³, to within about 0.045 from the k-points and their smearing. K is too near its error, so which direction is easier isn't settled.", "In meV per magnetic atom, the energy along [1 0 −1] less that along [101] is made of +0.0000 from spin–orbit coupling in second variation and +0.0000 from the dipolar fields of every atom's moment (without a sample's shape). Half the change in each element's spin–orbit energy is Ni +0.0000, Pd +0.0000, N +0.0000. That splits what two elements cause together equally between them, and would add up to the first part if second order were exact.", "Orbital moments within atomic spheres, in second variation, with the spins along [101] and then along [1 0 −1], and positive where parallel to the atom's spin: Ni 0.050 and 0.050; Pd 0.028 and 0.028; N 0.003 and 0.003 μB.", "The anisotropy field 2|K|/M would be 0.0004 T and the hardness 0.02, but no field, magnetic hardness or energy product is given as a value, since K's sign isn't settled.", "The elements' parts nearly cancel, so second variation may be far off a self-consistent result.", "The remaining notes are on the crystal's structure and ground state.", "The crystal's relaxation began in space group Imma with 10 atoms in the primitive cell, and ended within 0.03 Å of the higher symmetry of space group Pm-3m."]}, "run_times": {"this_property": ["r²SCAN single point with force-theorem magnetic anisotropy, 3 runs (10 atoms, 7×7×7 k-mesh, spin-polarised): from 45 s to 3.9 min (21×21×21 k-mesh for the non-self-consistent bands) on 16 vCPUs (AMD EPYC), summing to 6.3 min.", "pymatgen, Ewald sums of magnetic dipoles: 1 s on 4 vCPUs (AMD EPYC).", "Together these used 1.7 vCPU-hours."]}}